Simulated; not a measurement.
{"formula": "K2Np2O7", "space_group": "Imma", "property": "magnetic ground state among collinear orders", "method": {"name": "r²SCAN+U (U = 1 eV on Np)", "program": "dft", "known_error": "Our tests don't give its error for the magnetic order of a compound of Np or Pu, and it can choose the wrong order, or give one to a crystal that really has none."}, "notes": ["The moments are spins alone, and a site's is that within a sphere whose radius is about 0.4 of its atom's shortest bond.", "A label such as Np1 counts that element's sites, in the structure's order.", "The values with spin–orbit coupling rest on a further run, with no atom moved and the spins started along c. All the others leave it out. A small change in an actinide's spin doesn't show that the coupling matters little.", "The moments on neptunium are the spins alone, without the orbital moment, which opposes the spin and is usually as large or larger. The real moments on neptunium, and their order, may be quite different, or they may vanish.", "With spin–orbit coupling a gap in r²SCAN+U is usually too narrow, so it needn't be nearer the real one than the gap without."], "caution": "Some of these results are doubtful; see the notes after them.", "structure": {"cell": {"a": 8.068, "b": 11.083, "c": 8.152}, "sites": [["K", "4a", 0, 0, 0], ["K", "4c", 0.25, 0.25, 0.25], ["Np", "4b", 0, 0, 0.5], ["Np", "4d", 0.25, 0.25, 0.75], ["O", "4e", 0, 0.25, 0.8302], ["O", "8h", 0, 0.0802, 0.3028], ["O", "16j", 0.2018, 0.1216, 0.5782]], "relaxed_in": "r²SCAN+U (U = 1 eV on Np)", "starting_structure": "a calculated one from the Alexandria database"}, "values": {"magnetic_order": "ferrimagnetic", "kind_of_order_is_decided_in_this_method": true, "net_moment_μB_per_formula_unit": 0.0, "site_moments_μB": {"Np1": 0.89, "Np2": -1.05, "O1": 0.06, "O2": -0.04}, "with_spin_orbit": {"sizes_of_spin_moments_μB": {"Np": {"from": 0.83, "to": 0.97}}}, "without_it_on_the_same_k_points": {"sizes_of_spin_moments_μB": {"Np": {"from": 0.89, "to": 1.05}}}, "list_of_orders": [{"order": "the ground state's order (spins opposed in all of the Np1–Np2 pairs at 3.99 Å, none of the Np2–Np2 pairs at 4.03 Å and none of the Np1–Np1 pairs at 5.54 Å)", "energy_meV_per_magnetic_atom": -9.3}, {"order": "spins opposed in 3/4 of the Np1–Np2 pairs at 3.99 Å, half of the Np2–Np2 pairs at 4.03 Å and half of the Np1–Np1 pairs at 5.54 Å", "energy_meV_per_magnetic_atom": -8.3}, {"order": "spins opposed in half of the Np1–Np2 pairs at 3.99 Å, all of the Np2–Np2 pairs at 4.03 Å and all of the Np1–Np1 pairs at 5.54 Å", "energy_meV_per_magnetic_atom": -7.6}, {"order": "parallel spins", "energy_meV_per_magnetic_atom": 0}]}, "ground_state": {"method": "r²SCAN+U", "program": "dft", "energy_above_hull_meV_per_atom": 0}, "notes_on_the_results": {"notes": ["By their coarse meshes of k-points, the list's energies can be several meV off.", "Spins are opposed in all of the Np1–Np2 pairs at 3.99 Å and in none of the Np2–Np2 pairs at 4.03 Å. The pairs that O bridges at over 140° are Np–O–Np at 3.99 Å (140°), all opposed; and Np–O–Np at 4.03 Å (144°), all parallel.", "This is the lowest state found from 12 collinear starts. The list's distances and energies, per Np, are from rougher runs with fewer k-points, on the structure relaxed from parallel spins. With the full k-points, and relaxed only where that promised a gain, this state lies 9.3 meV per Np below parallel spins. Relaxing this order promised next to no gain, so its structure is the one to which the parallel start relaxed. The list leaves out further states, from −7.6 up.", "The electrons with a U may settle in several states, and this is the lowest that a search found in this cell."]}}